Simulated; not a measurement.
{"formula": "NiPt(BO3)2", "space_group": "R-3", "property": "Bader charges", "method": {"name": "r²SCAN+U (U = 2.4 eV on Ni), with Bader's analysis of the density", "program": "our DFT code", "known_error": "In our tests on over 100 crystals, our DFT code's and VASP's mean charges of an element differed by 0.01 e in the median, and by about 0.3 e at most, in perchlorates, where our DFT code's match a calculation with all the electrons."}, "notes": ["A Bader charge is not an oxidation state: in a salt it's usually smaller, and in an alloy it also counts how the atoms share the space.", "Our own script averages the atoms' charges, and gives any maximum of the density on a bond between two like atoms of a non-metal or metalloid to those atoms.", "The values leave out spin–orbit coupling.", "The remaining notes are on the crystal's structure and ground state.", "In our tests on oxides of divalent Mn or Ni, the gap in r²SCAN with a U was mostly too narrow, by up to 1.8 eV.", "r²SCAN+U can choose the wrong magnetic order, or give one to a crystal that really has none."], "caution": "The crystal's structure or ground state is in some doubt; see the notes after the results.", "values": {"mean_charges_e": {"Ni": 1.43, "Pt": 1.73, "B": 2.42, "O": -1.33}, "mean_basin_volumes_Å3": {"Ni": 8.7, "Pt": 12.0, "B": 1.5, "O": 11.2}}, "structure": {"cell": {"a": 4.649, "c": 14.558}, "sites": [["Ni", "3a", 0, 0, 0], ["Pt", "3b", 0, 0, 0.5], ["B", "6c", 0, 0, 0.2459], ["O", "18f", 0.0033, 0.2971, 0.2478]], "relaxed_in": "r²SCAN+U (U = 2.4 eV on Ni)", "starting_structure": "a guess, made by putting other elements into another crystal's structure, and relaxing or resizing it with learned potentials"}, "ground_state": {"method": "r²SCAN+U", "program": "our DFT code", "energy_above_hull_meV_per_atom": 0, "magnetic_order": "ferromagnetic", "kind_of_order_is_decided_in_this_method": false}, "notes_on_the_results": {"notes": ["The remaining notes are on the crystal's structure and ground state.", "The magnetic order is undecided, since the lowest states are too close to rank with confidence.", "The gap depends on the order: in r²SCAN+U and on the same k-points, another state, with opposed spins and no net moment, has a gap that is 0.05 eV wider."]}, "run_times": {"this_property": ["Our DFT code, r²SCAN+U single point with Bader charges (10 atoms, 448 k-points, spin-polarised): 51 s on 4 vCPUs (AMD EPYC)."]}}